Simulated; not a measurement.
{"formula": "Ba6NiAgAu2", "space_group": "R3", "property": "orbital make-up of the electronic states", "method": {"name": "r²SCAN, with Löwdin's projections of the states", "program": "our DFT code", "known_error": "In our tests on 61 crystals, our DFT code and VASP agreed within 0.05 eV on a centre and 1 point on a share nine times in ten, but another choice of orbitals often changes a share by 10 to 60% of itself, and typically moves a centre by 0.1 eV, or by 0.3 for an early metal's d and 0.7 for a metal's p."}, "notes": ["Our DFT code projects the states on free atoms' orbitals, made orthogonal by Löwdin's method, and our own script averages over energy, so counts and shares are approximate.", "A shell's centre is the mean energy of the middle 80% of its filled states, over all its element's atoms, and its marks are the means around their 10% and 90% points. Its count includes its share of the bonds, so a formally empty shell has one too.", "Energies are from the Fermi level, and states are counted down to −12 eV, or −17 for Ba 5p. A shell may have gaps between its marks, so its centre is a mean and needn't be a level. Weight in a distant band can pull a mark far out, and the centre too.", "Densities of states are of both spins, and are converged to about 5%, except beside narrow peaks and in dips. Those at the Fermi level are averaged over about 0.1 eV, so beside a steep edge they take in its tail.", "The rest of the states lies in shells that aren't named, such as most elements' outer s, or in no orbital, as between the atoms. Most metals' empty p shells aren't projected on, so their neighbours' counts and shares take in part of that weight.", "The empty d shell of Ba is projected on for the shares, and not for the counts.", "The d shell of Ba is wide enough to take in part of the neighbours' states, so its weight at the Fermi level can be too high.", "These states are calculated without spin–orbit coupling, which would split Au 5d and Ba 5p."], "structure": {"cell": {"a": 8.082, "c": 22.736}, "sites": [["Ba", "9b", -0.0006, 0.3183, 0], ["Ba", "9b", 0.0236, 0.6715, 0.8265], ["Ni", "3a", 0, 0, 0.0782], ["Ag", "3a", 0, 0, 0.5795], ["Au", "3a", 0, 0, 0.2533], ["Au", "3a", 0, 0, 0.7454]], "relaxed_in": "r²SCAN", "starting_structure": "a calculated one from the Alexandria database"}, "values": {"filled_shells": {"Ba 5p": {"electrons_per_atom": 6.0, "centre_eV": -14.38, "lower_mark_eV": -14.6, "upper_mark_eV": -14.2}, "Ni 3d": {"electrons_per_atom": 9.2, "centre_eV": -1.34, "lower_mark_eV": -1.4, "upper_mark_eV": -1.3}, "Ag 4d": {"electrons_per_atom": 9.9, "centre_eV": -5.01, "lower_mark_eV": -5.1, "upper_mark_eV": -4.8}, "Au 5d": {"electrons_per_atom": 9.9, "centre_eV": -4.77, "lower_mark_eV": -4.9, "upper_mark_eV": -4.7}}, "states_at_the_fermi_level_per_eV_per_atom": 0.65, "mean_states_per_eV_per_atom_in_ranges_from_the_fermi_level": {"−1.5 to 0 eV": 1.13, "−0.3 to 0 eV": 0.56, "0 to 0.3 eV": 0.67, "0 to 1.5 eV": 1.29}, "shares_at_the_fermi_level_percent": {"Ba 5d": 62, "Ni 3d": 2, "Au 5d": 1, "the rest": 35}, "states_at_the_fermi_level_per_eV_per_atom_of_its_element": {"Ba 5d": 0.67, "Ni 3d": 0.14, "Ag 4d": 0.016, "Au 5d": 0.022}}, "ground_state": {"method": "r²SCAN", "program": "our DFT code", "energy_above_hull_meV_per_atom": 76, "magnetic_order": "none"}, "notes_on_the_results": {"notes": ["Within 1.5 eV of the Fermi level the density of states, per eV and atom and averaged over about 0.1 eV, is highest (4.92) at −1.35 eV. It stays above half of that from −1.43 to −1.23 eV. Within 1.5 eV of the Fermi level it is lowest (0.23) at −1.10 eV."]}, "run_times": {"this_property": ["Our DFT code, r²SCAN single point with density of states, 2 runs (10 atoms, 6×6×6 k-mesh, 10×10×10 k-mesh for the density of states): 83 s to 1.7 min each on 16 vCPUs (AMD EPYC).", "Of these, the runs added for the analysis of the shells (methods run: r²SCAN) used 22 vCPU-minutes.", "Of these, the runs added for the analysis of the Fermi level (methods run: r²SCAN) used 27 vCPU-minutes.", "A calculation may also rest on runs that weren't added for it."]}}